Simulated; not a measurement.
{"formula": "C5H5BBrF4N", "space_group": "C2/c", "property": "spin–orbit splittings at the band edges", "method": {"name": "r²SCAN with spin–orbit coupling", "program": "dft", "known_error": "In our tests on 11 semiconductors with no atom heavier than tellurium, r²SCAN's split-off energies were typically 5% under the measured ones (in Carrier and Wei, arXiv:cond-mat/0403409), while its gaps are usually too narrow, and its spin splittings have had only one test against measurement (Sakano et al., arXiv:1205.3005)."}, "notes": ["The bands, and so the gap, were made self-consistent with spin–orbit coupling, with no atom moved.", "The crystal has an inversion, which with time reversal keeps every level twofold, so no band's spins are split.", "Coordinates of k are in the reciprocal axes of the conventional cell.", "The remaining notes are on the crystal's structure and ground state.", "In a crystal of molecules, the gap in r²SCAN+rVV10 was typically 35 to 45% narrower than by G₀W₀ in our tests."], "values": {"r²SCAN_gap_without_the_coupling_eV": 3.94, "r²SCAN_gap_with_the_coupling_eV": 3.91, "valence_top_at": "Γ", "conduction_bottom_at": "near k = (0.5, 0, −0.46)", "valence_spin_splitting_meV": 0, "valence_spin_splitting_coefficient_α_eV_Å": 0, "conduction_spin_splitting_meV": 0, "conduction_spin_splitting_coefficient_α_eV_Å": 0}, "structure": {"cell": {"a": 5.141, "b": 22.645, "c": 7.176, "beta": 110.1}, "sites": [["C", "4e", 0, 0.1875, 0.25], ["C", "8f", 0.1316, 0.0964, 0.1446], ["C", "8f", 0.1347, 0.1572, 0.141], ["H", "4e", 0, 0.0232, 0.25], ["H", "8f", 0.2309, 0.0695, 0.0646], ["H", "8f", 0.2402, 0.1795, 0.0544], ["B", "4e", 0, 0.4311, 0.25], ["N", "4e", 0, 0.0683, 0.25], ["Br", "4e", 0, 0.2705, 0.25], ["F", "8f", 0.0008, 0.3954, 0.4091], ["F", "8f", 0.2372, 0.4672, 0.3081]], "relaxed_in": "r²SCAN+rVV10", "starting_structure": "a measured one from the Crystallography Open Database"}, "ground_state": {"method": "r²SCAN+rVV10", "program": "dft", "energy_above_hull_meV_per_atom": 174, "magnetic_order": "none"}, "notes_on_the_results": {"notes": ["Without the coupling, neither edge is a threefold level that lies clear of the other bands, so no split-off energy is given.", "The remaining notes are on the crystal's structure and ground state.", "Its volume ends 7% smaller than in the measured structure from which it began. The calculation leaves out thermal and zero-point expansion."]}, "run_times": {"this_property": ["r²SCAN single point (34 atoms, 30 k-points): 25 s on 4 vCPUs (Intel Xeon).", "r²SCAN single point (34 atoms, 135 k-points): 8 s on 16 vCPUs (AMD EPYC).", "r²SCAN single point with band energies, 3 runs (34 atoms, 30 k-points): from 6 s (bands at 34 k-points) to 11 s (bands at 87 k-points) on 16 vCPUs (AMD EPYC), summing to 25 s.", "r²SCAN+SOC single point with band energies (34 atoms, 30 k-points, with a search for the band edges over many further k-points): 18 s on 16 vCPUs (AMD EPYC).", "Together these used 15 vCPU-minutes."]}}